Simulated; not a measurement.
{"formula": "CaGe2O5", "space_group": "C2/c", "property": "surface energy and band edges", "of": {"face": "(1 0 -1)", "termination": "half a plane of GeO2, with O at 1.31 Å beneath it as cut"}, "method": {"name": "r²SCAN on a slab, with HSE06 for the band edges that are marked so", "program": "dft", "known_error": "In our tests on ten faces, ionisation energies were on average 0.4 eV off in HSE06 and 0.8 in r²SCAN, and up to 1.1 and 1.7 too low (MgO), and seven faces' affinities 0.3 and 0.4 eV off on average, and up to 0.9 and 1.2; the surface energy is untested."}, "notes": ["The cut leaves half of one plane on each side, and a face that ends in a whole plane can have very different values.", "The slab is bare and stoichiometric. A learned potential (PET-OMat) chose its cut and starting positions, from which r²SCAN relaxed it, with its middle held. A reconstruction may have been missed.", "The remaining notes are on the crystal's structure and ground state.", "A measured crystal that otherwise matches it is reported with a distortion to a lower symmetry, which the calculated one lacks.", "The gap in r²SCAN is typically 20 to 30% too narrow, by our tests."], "caution": "Some of these results are doubtful; see the notes after them.", "values": {"surface_energy_J_per_m2": 1.06, "ionisation_energy_eV": 7.12, "electron_affinity_eV": 3.65, "ionisation_energy_hse06_eV": 7.98, "electron_affinity_hse06_eV": 3.35, "gap_at_face_eV": 3.47, "tensile_surface_stress_averaged_over_directions_N_per_m": 0.0, "outer_atoms_move_out_from_slab_middle_A": {"O": {"least": 0.15, "greatest": 0.4}, "Ge": -0.42}}, "structure": {"cell": {"a": 6.558, "b": 8.786, "c": 6.887, "beta": 113.21}, "sites": [["Ca", "4e", 0, 0.3291, 0.25], ["Ge", "4a", 0, 0, 0], ["Ge", "4e", 0, 0.685, 0.25], ["O", "4e", 0, 0.0689, 0.25], ["O", "8f", 0.1055, 0.202, 0.6017], ["O", "8f", 0.1934, 0.44, 0.9267]], "relaxed_in": "r²SCAN", "starting_structure": "a calculated one from the Materials Project", "slab": {"atoms": 96, "thickness_A": 16.8, "surface_cell": {"a": 7.41, "b": 8.79, "gamma": 90.0}}}, "ground_state": {"method": "r²SCAN", "program": "dft", "energy_above_hull_meV_per_atom": 0, "magnetic_order": "none"}, "notes_on_the_results": {"notes": ["Relaxing forms new Ge–O bonds of 1.74 Å in place of severed ones.", "It moves O atoms by up to 2.3 Å, so the values are of a face that has rearranged, and may no longer end as it was cut.", "The cut breaks 9.2 Ge–O (1.75 to 1.94 Å) and 6.1 Ca–O (2.39 to 2.50 Å) bonds per nm², besides 6.1 Ca–O (3.12 Å) contacts, for the two new faces together."]}, "run_times": {"this_property": ["The learned potential PET-OMat, first guess at the structure, which DFT may not use (16 atoms): 11 s on 4 vCPUs (Intel Xeon).", "The learned potential PET-OMat, screening and relaxations of candidate slabs, 3 runs (at most 128 atoms): from 3.2 min (1 face) to 9.5 min (14 faces) on 16 vCPUs, summing to 17 min.", "r²SCAN relaxation in a fixed cell, 6 runs (cell with vacuum): from 18 s (48 atoms, 9 k-points, 5 steps) to 67 s (96 atoms, 6 k-points, 7 steps) on 16 vCPUs (AMD EPYC), summing to 3.5 min.", "r²SCAN single point, 9 runs (cell with vacuum): from 14 s (48 atoms, 6 k-points) to 49 s (96 atoms, 9 k-points) on 16 vCPUs (AMD EPYC), summing to 3.4 min.", "r²SCAN single point, 3 runs (16 atoms): from 9 s (81 k-points) to 11 s (72 k-points) on 4 vCPUs (AMD EPYC), summing to 30 s.", "r²SCAN single point with band energies, 3 runs (cell with vacuum): from 64 s to 2.2 min (both of those: 96 atoms, 9 k-points, bands at 16 k-points) on 16 vCPUs (AMD EPYC), summing to 5.0 min.", "r²SCAN single point with band energies, 2 runs (16 atoms, bands at 1 k-point): 7 s (30 k-points) and 8 s (45 k-points) on 4 vCPUs (AMD EPYC).", "HSE06 single point with band energies (16 atoms, 30 k-points, bands at 1 k-point): 13 s on 16 vCPUs (AMD EPYC).", "HSE06 single point, 3 runs (cell with vacuum): from 6.8 min (48 atoms, 6 k-points) to 80 min (64 atoms, 4 k-points) on 16 vCPUs (AMD EPYC), summing to 2.4 h.", "Together these used 46 vCPU-hours.", "These runs were for 3 cuts of its faces together."]}}